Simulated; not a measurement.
{"formula": "BaAsS3", "space_group": "P2_1/c", "property": "orbital make-up of the electronic states", "method": {"name": "r²SCAN+rVV10, with Löwdin's projections of the states", "program": "our DFT code", "known_error": "In our tests on 61 crystals, our DFT code and VASP agreed within 0.05 eV on a centre and 1 point on a share nine times in ten, but another choice of orbitals often changes a share by 10 to 60% of itself, and typically moves a centre by 0.1 eV, or by 0.3 for an early metal's d and 0.7 for a metal's p."}, "notes": ["Our DFT code projects the states on free atoms' orbitals, made orthogonal by Löwdin's method, and our own script averages over energy, so counts and shares are approximate.", "A shell's centre is the mean energy of the middle 80% of its filled states, over all its element's atoms, and its marks are the means around their 10% and 90% points. Its count includes its share of the bonds, so a formally empty shell has one too.", "Energies are from the valence-band top, and states are counted down to −17 eV. A shell may have gaps between its marks, so its centre is a mean and needn't be a level. Weight in a distant band can pull a mark far out, and the centre too.", "The shares of the highest filled and the lowest empty state are means over any states that are degenerate with them. Those within 0.3 eV can differ, since a flatter band nearby can outweigh that state.", "The rest of the states lies in shells that aren't named, such as most elements' outer s, or in no orbital, as between the atoms. Most metals' empty p shells aren't projected on, so their neighbours' counts and shares take in part of that weight.", "The empty d shell of Ba is projected on for the shares, and not for the counts.", "The d shell of Ba is wide enough to take in part of the neighbours' states, so its weight in the filled states can be too high.", "These states are calculated without spin–orbit coupling, which would split Ba 5p.", "The remaining notes are on the crystal's structure and ground state.", "The gap in r²SCAN+rVV10 is typically 20 to 30% too narrow, by our tests."], "structure": {"cell": {"a": 6.866, "b": 7.967, "c": 11.944, "beta": 123.69}, "sites": [["Ba", "4e", 0.2004, 0.1068, 0.247], ["As", "4e", 0.1303, 0.6149, 0.0685], ["S", "4e", 0.1118, 0.1971, 0.95], ["S", "4e", 0.2972, 0.6976, 0.9698], ["S", "4e", 0.3517, 0.5114, 0.2665]], "relaxed_in": "r²SCAN+rVV10", "starting_structure": "a calculated one from the Alexandria database"}, "values": {"filled_shells": {"Ba 5p": {"electrons_per_atom": 6.0, "centre_eV": -11.74, "lower_mark_eV": -12.5, "upper_mark_eV": -11.2}, "As 4s": {"electrons_per_atom": 1.4, "centre_eV": -12.33, "lower_mark_eV": -15.3, "upper_mark_eV": -6.6}, "As 4p": {"electrons_per_atom": 2.9, "centre_eV": null, "lower_mark_eV": null, "upper_mark_eV": -2.4}, "S 3p": {"electrons_per_atom": 4.8, "centre_eV": -1.71, "lower_mark_eV": -4.9, "upper_mark_eV": -0.4}}, "shares_within_0.3_eV_of_the_valence_band_top_percent": {"S 3p": 85, "As 4p": 6, "Ba 5d": 3, "As 4s": 2, "the rest": 4}, "shares_within_0.3_eV_of_the_conduction_band_bottom_percent": {"S 3p": 55, "As 4s": 28, "Ba 5d": 6, "As 4p": 4, "the rest": 7}, "shares_of_the_highest_filled_state_percent": {"S 3p": 88, "As 4p": 5, "Ba 5d": 3, "As 4s": 1, "the rest": 3}, "shares_of_the_lowest_empty_state_percent": {"S 3p": 55, "As 4s": 26, "Ba 5d": 9, "As 4p": 3, "the rest": 7}}, "ground_state": {"method": "r²SCAN+rVV10", "program": "our DFT code", "energy_above_hull_meV_per_atom": 5, "magnetic_order": "none"}, "notes_on_the_results": {"notes": ["Part of As 4p lies far down, among the s bands, which pull its lower mark down to −12.5 eV, and can pull its centre too, which comes out at −6.07 eV, so neither is given as a value.", "The highest energy at which Ba 5p holds most of the states is −11.05 eV, and the next band begins 1.65 eV above that."]}, "run_times": {"this_property": ["Our DFT code, r²SCAN+rVV10 single point with density of states, 2 runs (20 atoms, 48 k-points, 336-point k-mesh for the density of states): 51 to 60 s each on 16 vCPUs (AMD EPYC).", "Of these, the runs added for the analysis of the shells (methods run: r²SCAN+rVV10) used 14 vCPU-minutes.", "Of these, the runs added for the analysis of the band edges (methods run: r²SCAN+rVV10) used 16 vCPU-minutes.", "A calculation may also rest on runs that weren't added for it."]}}